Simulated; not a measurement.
{"formula": "TiCo6Ga5", "space_group": "Cmmm", "property": "magnetic ground state among collinear orders", "method": {"name": "r²SCAN", "program": "dft", "known_error": "On metals of V to Ni other than oxides and halides in our tests, it told rightly whether a magnet has a net moment or is an antiferromagnet in 82 of 96, made strong magnets' net moments 14% too large on average, and gave moments to 13 of 22 that have no magnetic order. Its competing phases and elements may have used any of our builds. Put on one zero, their energies agreed within 0.13 meV per atom in nine of ten, but about one magnetic run in fifty ended in another state."}, "notes": ["The moments are spins alone, and a site's is that within a sphere whose radius is about 0.4 of its atom's shortest bond.", "A label such as Co1 counts that element's sites, in the structure's order.", "r²SCAN puts the magnetic metals Cr, Fe and Co too low in energy beside many of their compounds, so one that has been made can seem unstable, most of all where that element is among its competing phases.", "Plain r²SCAN's moments in the antiferromagnetic metals that we tested were about right where the measured ones are large, but 1 to 2 μB too high where those are about 2 μB or less. Plain r²SCAN also gives moments, small or large, to many metals that have no magnetic order."], "caution": "Some of these results are doubtful; see the notes after them.", "structure": {"cell": {"a": 4.105, "b": 12.33, "c": 5.632}, "sites": [["Ti", "2a", 0, 0, 0], ["Co", "4l", 0, 0.5, 0.2553], ["Co", "8n", 0, 0.1675, 0.2514], ["Ga", "2d", 0, 0, 0.5], ["Ga", "4i", 0, 0.336, 0], ["Ga", "4j", 0, 0.3336, 0.5]], "relaxed_in": "r²SCAN", "starting_structure": "a calculated one from the Alexandria database"}, "values": {"magnetic_order": "antiferromagnetic", "kind_of_order_is_decided_in_this_method": true, "net_moment_μB_per_formula_unit": 0.0, "site_moments_μB": {"Co1": [0.88, -0.88], "Co2": [0.88, -0.88]}, "list_of_orders": [{"order": "the ground state's order (spins opposed in all of the Co1–Co1 pairs at 2.81 Å, 1/3 of the Co2–Co2 pairs at 2.85 Å, none of the Co1–Co2 pairs at 2.88 Å and all of the Co2–Co2 pairs at 2.88 Å)", "energy_meV_per_magnetic_atom": -28}, {"order": "spins opposed in none of the Co1–Co1 pairs at 2.81 Å, 1/3 of the Co2–Co2 pairs at 2.85 Å, half of the Co1–Co2 pairs at 2.88 Å and none of the Co2–Co2 pairs at 2.88 Å", "energy_meV_per_magnetic_atom": -22}, {"order": "spins opposed in all of the Co2–Ti pairs at 2.50 Å, all of the Co1–Co1 pairs at 2.81 Å, 1/3 of the Co2–Co2 pairs at 2.85 Å, none of the Co1–Co2 pairs at 2.88 Å and none of the Co2–Co2 pairs at 2.88 Å (0.3 μB on Ti)", "energy_meV_per_magnetic_atom": -5.7}, {"order": "parallel spins (0.3 μB on Ti and 0.7 μB on Co)", "energy_meV_per_magnetic_atom": 0}]}, "ground_state": {"method": "r²SCAN", "program": "dft", "energy_above_hull_meV_per_atom": 5}, "notes_on_the_results": {"notes": ["By their coarse meshes of k-points, the list's energies can be several meV off.", "Spins are opposed in all of the Co1–Co1 pairs at 2.76 Å and in all of the Co2–Co2 pairs at 2.80 Å. The spins form alternating (001) layers, 2.9 Å apart.", "This is the lowest state found from 38 collinear starts. The list's distances and energies, per Co, are from rougher runs with fewer k-points, on the structure relaxed from parallel spins. With the two compared states relaxed and with the full k-points, this state lies 35 meV per Co below parallel spins. The list leaves out further states, from +4.0 up."]}}